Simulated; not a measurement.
{"formula": "CdSbCl", "space_group": "Ima2", "property": "relaxed structure and formation energy", "method": {"name": "r²SCAN+rVV10", "program": "dft"}, "notes": ["A learned potential took the relaxation's first steps, and DFT finished it. No distortion of lower symmetry was looked for, except any that an order of spins or orbitals brings, so the crystal may be unstable against one.", "The values with spin–orbit coupling rest on a further run, with no atom moved. All the others leave it out.", "The hull is built from a list of measured and predicted phases of these elements, in the same method. Most of those were relaxed by a learned potential and then loosely by DFT, which in a few left the potential's cell as it was.", "The formation energy is relative to hcp Cd, rhombohedral Sb and Cl₂ molecules.", "Our list of phases has no other structure of this formula, so none was compared."], "caution": "Some of these results are doubtful; see the notes after them.", "structure": {"cell": {"a": 4.2, "b": 10.785, "c": 7.551}, "sites": [["Cd", "4b", 0.25, 0.1659, 0], ["Sb", "4b", 0.25, 0.0864, 0.3449], ["Cl", "4b", 0.25, 0.631, 0.3041]], "relaxed_in": "r²SCAN+rVV10", "before_relaxation": {"source": "a calculated one from the Alexandria database", "space_group": "Ima2", "cell": {"a": 4.293, "b": 10.806, "c": 8.193}, "sites": [["Cd", "4b", 0.25, 0.1775, 0], ["Sb", "4b", 0.25, 0.0876, 0.3185], ["Cl", "4b", 0.25, 0.6344, 0.3233]]}}, "values": {"formation_energy_eV_per_atom": -0.668, "energy_above_hull_meV_per_atom": 74, "cohesive_energy_eV_per_atom": 2.48, "band_gap_eV": 0.43, "gap_is_direct": false, "least_direct_gap_eV": 0.57, "density_g_per_cm3": 5.24, "volume_Å3_per_atom": 28.5, "magnetic_order": "none", "formation_energy_with_spin_orbit_eV_per_atom": -0.665, "band_gap_with_spin_orbit_eV": 0.38, "least_direct_gap_with_spin_orbit_eV": 0.54, "dimensions_of_bonding": 3, "is_polar": true, "nearest_neighbours_Å": {"Cd–Cl": 2.6, "Cd–Sb": 2.74}, "neighbours": {"Cd": "2 Cl at 2.60 Å and 2 Sb at 2.74 and 2.92 Å [CdCl₂Sb₂, with angles of 84, 108, 120 and 132°; 1 more Cl at 3.53 Å]", "Sb": "2 Cd at 2.74 and 2.92 Å and 2 Sb at 2.81 Å", "Cl": "2 Cd at 2.60 Å (108° apart)"}, "lowest_mixture_of_other_formulas": [{"formula": "CdCl2", "space_group": "R-3m", "share_of_atoms": 0.5, "formation_energy_eV_per_atom": -1.429, "structure_is_from": "the Materials Project"}, {"formula": "CdSb", "space_group": "Pbca", "share_of_atoms": 0.333, "formation_energy_eV_per_atom": -0.082, "structure_is_from": "the Materials Project"}, {"formula": "Sb", "share_of_atoms": 0.167}], "energy_above_that_mixture_meV_per_atom": 74}, "notes_on_the_results": {"notes": ["With a gap as narrow as this crystal's, r²SCAN+rVV10 can put the wrong valley lowest, as it does in Ge.", "No moments survive from a start with parallel spins.", "The band gap is indirect, from the zone-boundary point k = (0, 1, 0) to a point near k = (0, 0.73, 0). At their nearest, the two edges' k-points lie 0.16 Å⁻¹ apart. The least direct gap lies at the zone-boundary point k = (0, 1, 0). Here k is in the reciprocal axes of the conventional cell.", "In r²SCAN+rVV10, a gap as narrow as this crystal's is often half the real one, or less."], "on_the_method": {"known_error": "On compounds with a large volume per atom in our tests, it missed measured formation enthalpies by 0.06 eV per atom and volumes by 1.7% on average. Its competing phases and elements may have used any of our builds. Put on one zero, their energies agreed within 0.13 meV per atom in nine of ten, but about one magnetic run in fifty ended in another state."}}, "run_times": {"relaxation_and_ground_state": ["The learned potential PET-MAD, first guess at the structure, which DFT may not use (6 atoms): 19 s on 4 vCPUs (Intel Xeon).", "r²SCAN+rVV10 single point, 4 runs (6 atoms): from 12 s (72 k-points) to 32 s (288 k-points) on 4 vCPUs (Intel Xeon), summing to 93 s.", "r²SCAN+rVV10 relaxation (6 atoms, 135 k-points, 7 steps): 49 s on 4 vCPUs (Intel Xeon).", "r²SCAN+rVV10 single point with band energies (6 atoms, 135 k-points, bands at 149 k-points): 19 s on 16 vCPUs (Intel Xeon).", "r²SCAN+rVV10 single point with band energies, 2 runs (6 atoms, 135 k-points): 22 s (bands at 30 k-points) and 22 s (bands at 22 k-points) on 4 vCPUs (Intel Xeon).", "r²SCAN+rVV10+SOC single point with band energies (6 atoms, 72 k-points, bands at 12 k-points): 8 s on 16 vCPUs (Intel Xeon).", "Together these used 21 vCPU-minutes."]}}